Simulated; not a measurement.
{"property": "capture of carriers at a defect's level", "host": "α-quartz SiO₂", "formula": "SiO2", "space_group": "P3_221", "defect": "vanadium (V, which isn't a vacancy) on a site of Si", "symbol": "V_Si", "level": "(0/-1)", "series": ["Capture at the levels of V_Si in α-quartz SiO₂", "Capture at the (0/-1) level of V_Si in α-quartz SiO₂, alone and with a neighbouring defect", "Capture at the (0/-1) level of defects on a site of Si in α-quartz SiO₂", "Capture at the (0/-1) level of V on a cation's site, in several hosts"], "method": "Every value is calculated by DFT, and not measured, in our plane-wave PAW DFT code. Each is under its method's name: the screened hybrid HSE06; DD-r²SCAN, which is r²SCAN with a share of 1/ε∞ = 0.417 of unscreened exact exchange; the middle-range hybrid HISS; or plain r²SCAN, whose gap is too narrow. The cell has 144 sites, on r²SCAN's lattice, with one mean-value k-point and smooth cutoffs centred on 510 eV (HSE06 and HISS) and 540 eV (DD-r²SCAN and r²SCAN). Each charge's start came from a search of many sites, shapes and spins in r²SCAN and HSE06. HSE06 relaxed those starts. To find two states that a downhill path joins, one charge's structure is then given the other charge and relaxed. Each method relaxed both states at those spins, and followed each along the line through the minima, with closed shells kept unpolarised. Lower electronic states were searched for at both minima's structures, and not at the other points. The points take a looser SCF tolerance than the default, which moved a test's energy by under 0.2 meV. Where the carrier leaves its orbital on the defect, the difference of the two curves is extended as a straight line. Levels have Kumagai and Oba's correction (Phys. Rev. B 89, 195205), and count from that method's own band edges. The ions beyond the cell are added, as a second vibration that a point charge displaces, to the relaxation energies, Huang–Rhys factors, light, barriers and cross-sections. Cross-sections follow Alkauskas, Yan and Van de Walle (Phys. Rev. B 90, 075202), on each method's anharmonic curves. All take HSE06's electron–phonon coupling with the bands within 26 meV of the edge, uncorrected for the cell's charge, and a point charge's Sommerfeld factor at HSE06's harmonic mean mass. That analysis is by our own code. There is no spin–orbit coupling, dispersion term, vibrational entropy or narrowing of the gap by vibrations.", "lab_check": {"result": "This kind missed most of the marks that were set before it was compared with measurements. Only its levels passed. The figures are HSE06's, mostly for Si, Ge and GaN, and no gate oxide or silicon nitride was checked.", "levels": "Passed in HSE06 and DD-r²SCAN, and missed in the other two. 55 of 57 were found, and missed by 0.13 eV on average (10% of the gap), and by up to 0.67. DD-r²SCAN's missed by 0.13, HISS's by 0.18 and r²SCAN's by 0.28. Differences within a host missed by 0.14 eV, which is 90% of their mean size, though those over 0.2 eV had the right sign in 93% of pairs. The only three in oxides (Ga₂O₃ and ZnO) were all about 0.4 eV too shallow (34 to 71% of their depth). HSE06's gaps of GaN and AlN are 8% too narrow, and the other hybrids' 5 to 16% too wide. Oxides' gaps may be further off.", "relaxation_energies": "Missed. 20 were too large by 0.17 eV on average (53% of the measured mean), as an offset and not a factor, and the other hybrids' were larger still. In GaN about 0.07 eV of that comes from how the measured ones are defined. Changes within a host were good to 28%, and those over 0.1 eV had the right sign in 96% of pairs. Ten phonon energies were 37% too low, largely as they leave out the ions beyond the cell.", "light": "Missed. All 16 energies were too low, by 0.45 eV on average (17%; DD-r²SCAN's missed by 12% and HISS's by 11%) and by up to 1.3 in ZnO, though changes over 0.2 eV within a host all had the right sign. Ten widths in GaN were within 11% on average, but their order was unreliable.", "cross_sections": "Missed badly. 30 of 44 got a value. The 16 that release under three times their relaxation energy were off by a median factor of 10, and by up to 10⁵. The other 14 were off by a median factor of about 6,000, and by up to 10¹⁰ or more, nearly all too low, as were all 7 at attractive centres.", "barriers": "Missed. The cross-sections' own had a value for only 11, which missed by 0.02 eV on average, or as much as their size. Of the 16 classical barriers on the curves, 8 were under 0.1 eV, and the rest were 0.12 to 2.3 eV. So a high barrier or a small cross-section here doesn't show that the real capture is slow."}, "known_error": "A random sample, of 69 levels of 25 defects, was repeated in HSE06 in a cell about twice as large, at one k-point. In gaps over 2 eV the levels moved by 0.3% of the gap on average, the relaxation energies by 1.5% of their mean and the barriers by 5% of theirs. In narrower gaps those were 1.3%, 7% and 27%, the last mostly in a few cases. Cross-sections typically moved under twofold, but at worst by over 10⁵ (in Ge). By the later, fuller set of those repeats, about one in nine distances between the minima, and one in seven Huang–Rhys factors, moved by 10% or more. Searching 26 crossings in all coordinates changed their barriers by about 20% of their mean, and lowered 5 by over 0.1 eV. In a small cell, VASP's HSE06 repeated 172 sums of the two relaxation energies to 0.3% of their mean in the wider gaps, and to 0.5% in the narrower. In one more it ended in another electronic state, and was 55% higher. A barrier that rests on an extended curve is rough. Searching 47 defects again, with three times the random moves, found a state that was over 0.1 eV lower at 5 of their 154 stable charges (3%), all in oxides.", "definitions": "Q is the mass-weighted distance along the straight line from the higher charge's minimum (x = 0) to the lower's (x = 1). A charge's relaxation energy is its energy at the other's structure above its own minimum. Its phonon energy is from the cell's curvature along Q about that minimum, and its Huang–Rhys factor counts the phonons in its relaxation. A barrier on the curves is the least classical energy at which the two states meet, with the carrier at its band's edge. Tunnelling or a crossing off the line can make a real activation energy far lower, and a repulsive centre's field adds to it. Marcus's is (released − λ)²/4λ, for the mean relaxation energy λ, where the two are within twofold. A capture is inverted if it releases more than the final charge's relaxation energy. Light's energies are vertical ones, between the level and that band's edge. They're given where they lie in the gap and both charges keep the carrier on the defect, and don't show that it glows. A width is at half height, for a Gaussian. It takes one vibration along the line for all those in the cell, and so is narrower than they would give wherever soft and stiff ones both take part. A cross-section is for direct capture by many phonons alone, into one final structure, and is the coefficient over √(3kT/m), with the density-of-states mass. It leaves out capture through excited or hydrogen-like states, other vibrations, Auger capture and light, so a real one can be far larger. The carrier is taken to be in its band, though many oxides trap holes by themselves. A host's atom between the sites, with an empty site beside it, has sometimes just swung aside by about 1 Å, with its bonds whole. A small v is a vacancy.", "notes_with_values_in_HSE06_unless_they_name_another_method": ["Some of these results are doubtful; see the notes after them."], "band_gap_eV": {"HSE06": 7.82, "DD-r²SCAN": 10.58, "HISS": 8.97, "r²SCAN": 6.61}, "level_above_valence_band_eV": {"HSE06": 4.92, "DD-r²SCAN": 5.96, "HISS": 5.24, "r²SCAN": 4.36}, "distance_between_the_minima_u½Å": {"HSE06": 1.98, "DD-r²SCAN": 2.11, "HISS": 2.07, "r²SCAN": 1.94}, "longest_move_of_an_atom_Å": {"HSE06": 0.14, "DD-r²SCAN": 0.15, "HISS": 0.14, "r²SCAN": 0.14}, "part_of_each_relaxation_energy_from_ions_beyond_the_cell_eV": 0.33, "states": [{"charge": 0, "net_spin_μB": 1, "structure_in_HSE06": "One V lies on a 4-fold site of Si, with 4 O at 1.76 Å.", "relaxation_energy_eV": {"HSE06": 1.29, "DD-r²SCAN": 1.45, "HISS": 1.41, "r²SCAN": 1.19}, "phonon_energy_meV": {"HSE06": 47, "DD-r²SCAN": 48, "HISS": 48, "r²SCAN": 46}, "Huang_Rhys_factor": {"HSE06": 23.0, "DD-r²SCAN": 26.0, "HISS": 25.0, "r²SCAN": 21.0}}, {"charge": -1, "net_spin_μB": 2, "structure_in_HSE06": "One V lies on a 4-fold site of Si, with 4 O at 1.86 Å.", "relaxation_energy_eV": {"HSE06": 1.31, "DD-r²SCAN": 1.45, "HISS": 1.41, "r²SCAN": 1.22}, "phonon_energy_meV": {"HSE06": 44, "DD-r²SCAN": 44, "HISS": 44, "r²SCAN": 43}, "Huang_Rhys_factor": {"HSE06": 25.0, "DD-r²SCAN": 28.0, "HISS": 27.0, "r²SCAN": 23.0}}], "electron_capture": {"reaction": "V_Si(0) + e⁻ → V_Si(-1)", "centre": "neutral", "energy_released_eV": {"HSE06": 2.9, "DD-r²SCAN": 4.62, "HISS": 3.73, "r²SCAN": 2.25}, "Marcus's_barrier_eV": {"HSE06": 0.49, "DD-r²SCAN": 1.72, "HISS": 0.96, "r²SCAN": 0.22}, "emitted_light_eV": {"HSE06": 1.6, "DD-r²SCAN": 3.16, "HISS": 2.32, "r²SCAN": 1.02}, "its_width_at_0_K_eV": {"HSE06": 0.69, "DD-r²SCAN": 0.72, "HISS": 0.71, "r²SCAN": 0.67}, "absorbed_light_that_frees_the_carrier_eV": {"HSE06": 4.2, "DD-r²SCAN": 6.07, "HISS": 5.14, "r²SCAN": 3.44}, "direct_multiphonon_cross_section_at_300_K_cm²": {"HSE06": 1.7e-19, "DD-r²SCAN": "under 1e-24", "HISS": 9.3e-23, "r²SCAN": 1.9e-17}, "in_HSE06": {"coupling_eV_per_u½Å": 0.016, "coupling_taken_at": "V_Si(-1)", "Sommerfeld_factor_at_300_K": 1.0, "coefficient_at_300_K_cm³_per_s": 2.9e-12, "cross_section_cm²": {"150 K": 9.9e-20, "450 K": 4.3e-19}, "its_activation_energy_near_300_K_eV": 0.04}}, "hole_capture": {"reaction": "V_Si(-1) + h⁺ → V_Si(0)", "centre": "attractive", "energy_released_eV": {"HSE06": 4.92, "DD-r²SCAN": 5.96, "HISS": 5.24, "r²SCAN": 4.36}, "barrier_rests_on_an_extended_curve_in": "DD-r²SCAN and r²SCAN", "barrier_on_the_curves_eV": {"HSE06": "over 2.5", "DD-r²SCAN": "over 2.5", "HISS": "over 2.5"}, "Marcus's_barrier_eV": {"HSE06": "over 2.5", "DD-r²SCAN": "over 2.5", "HISS": "over 2.5", "r²SCAN": 2.05}, "emitted_light_eV": {"HSE06": 3.62, "DD-r²SCAN": 4.51, "HISS": 3.83, "r²SCAN": 3.16}, "its_width_at_0_K_eV": {"HSE06": 0.67, "DD-r²SCAN": 0.71, "HISS": 0.69, "r²SCAN": 0.65}, "absorbed_light_that_frees_the_carrier_eV": {"HSE06": 6.23, "DD-r²SCAN": 7.42, "HISS": 6.65, "r²SCAN": 5.58}, "doubts_on_the_cross_section": "In HSE06 the capture releases over three times its relaxation energy, where one vibration gives far too little, and other routes usually take over. An attractive centre often captures much faster through its hydrogen-like states.", "direct_multiphonon_cross_section_at_300_K_cm²": {"HSE06": "under 1e-24", "DD-r²SCAN": "under 1e-24", "HISS": "under 1e-24", "r²SCAN": "under 1e-24"}, "in_HSE06": {"coupling_eV_per_u½Å": 0.0067, "coupling_taken_at": "V_Si(0)", "Sommerfeld_factor_at_300_K": 63.0}}, "agreement_between_methods": {"the_level_lies": {"in the gap's upper half": "HSE06, DD-r²SCAN, HISS and r²SCAN"}, "the_lower_barrier_on_the_curves_is": {"the electron's": "HSE06, DD-r²SCAN, HISS and r²SCAN"}, "the_electron's_capture_is": {"inverted": "HSE06, DD-r²SCAN, HISS and r²SCAN"}, "the_hole's_capture_is": {"inverted": "HSE06, DD-r²SCAN, HISS and r²SCAN"}, "range_of_λ_among_the_hybrids_as_percent_of_its_mean": 11}, "atoms_in_HSE06": {"orbital_that_takes_the_carrier": "By Löwdin's projections at x = 0.5 and one k-point, which can make like atoms differ, it has 76% on V1 (mostly d), 5% on O2 (mostly p) and 5% on O1 (mostly p), and 0% on the half of the atoms that is furthest from the defect.", "bonds_and_near_distances_that_change_most_Å_from_0_to_-1": ["O2–V1 1.757 → 1.856", "O1–V1 1.757 → 1.855", "O4–V1 1.761 → 1.857", "O3–V1 1.760 → 1.857", "O1–Si2 1.621 → 1.574", "Si1–O2 1.621 → 1.575"], "columns": "atom | place at x = 0, in Å from the defect's middle | move to x = 1, in Å | moments at x = 0 and 1, in μB | Bader charges likewise", "nearest_atoms": ["V1 | 0.00 0.00 0.00 | 0.01 0.02 0.00 | 0.89 1.77 | 2.27 2.00", "O1 | -0.64 1.52 -0.59 | 0.00 0.12 -0.04 | 0.02 0.05 | -1.39 -1.53", "O2 | 1.64 0.22 0.59 | 0.10 0.08 0.04 | 0.02 0.05 | -1.39 -1.53", "O3 | 0.06 -1.21 -1.28 | -0.08 -0.01 -0.10 | 0.03 0.04 | -1.41 -1.52", "O4 | -1.07 -0.56 1.28 | 0.04 -0.07 0.11 | 0.03 0.04 | -1.41 -1.52", "Si1 | 2.53 -0.34 1.82 | 0.02 0.02 0.00 | 0.00 0.01 | 3.34 3.33", "Si2 | -1.57 2.01 -1.83 | -0.01 0.03 0.00 | 0.00 0.01 | 3.34 3.33"]}, "curves_in_HSE06": {"columns": "x | Q in u½Å | the cell's energy in eV above its own minimum, of V_Si(0) | of V_Si(-1). Brackets mark a point that the curve leaves out, as one charge's electrons are changing their state there or before it, and a dash one that wasn't obtained.", "points": ["-1.48 | -2.94 | 2.614 | (6.045)", "-1.11 | -2.20 | 1.412 | 4.580", "-0.74 | -1.47 | 0.612 | 3.080", "-0.37 | -0.74 | 0.149 | 1.874", "0.00 | 0.00 | 0.000 | 0.977", "0.25 | 0.50 | 0.064 | 0.541", "0.50 | 0.99 | 0.252 | 0.237", "0.75 | 1.49 | 0.554 | 0.058", "1.00 | 1.98 | 0.960 | 0.000", "1.39 | 2.75 | 1.781 | 0.134", "1.82 | 3.61 | 2.971 | 0.589", "2.28 | 4.52 | 4.490 | 1.388", "2.77 | 5.50 | 6.401 | 2.586"]}, "host_crystal": {"primitive_cell_Å": ["4.9192 0.0000 0.0000", "-2.4596 4.2602 0.0000", "0.0000 0.0000 5.4160"], "supercell_matrix": [[-2, 1, 0], [-2, -3, 0], [2, 1, 2]], "nearest_image_Å": 13, "means_over_directions_in_r²SCAN": {"optical_permittivity": 2.4, "static_permittivity": 4.5, "mean_longitudinal_optical_phonon_meV": 124}, "masses_of_one_band_and_valley_in_HSE06": {"electron": {"density_of_states": 0.49, "harmonic_mean": 0.49}, "hole": {"density_of_states": 4.2, "harmonic_mean": 3.0}}}, "notes_on_the_results": {"notes_with_values_in_HSE06_unless_they_name_another_method": ["A level that involves a strongly relaxed state can depend on the cell. "]}, "run_times": ["HSE06 relaxation and search for lower electronic states in our DFT code, 3 runs (144 atoms): 21 to 35 s each on one H100.", "HSE06 in our DFT code: both charges' relaxations, the points of both curves, and the searches for lower electronic states (144 atoms): 169 s on one H100.", "HSE06 relaxation of the perfect supercell, and band edges in the primitive cell, in our DFT code (144 atoms): 15 s on one H200.", "HSE06 electron–phonon couplings with the band edges in our DFT code (144 atoms): 147 s on one H100.", "DD-r²SCAN in our DFT code: both charges' relaxations, the points of both curves, and the searches for lower electronic states (144 atoms): 309 s on one H100.", "DD-r²SCAN relaxation of the perfect supercell, and band edges in the primitive cell, in our DFT code (144 atoms): 14 s on one H200.", "HISS in our DFT code: both charges' relaxations, the points of both curves, and the searches for lower electronic states (144 atoms): 238 s on one H100.", "HISS relaxation of the perfect supercell, and band edges in the primitive cell, in our DFT code (144 atoms): 24 s on one H200.", "r²SCAN in our DFT code: both charges' relaxations, the points of both curves, and the searches for lower electronic states (144 atoms): 724 s on 32 vCPUs (AMD EPYC 9755).", "r²SCAN relaxation of the perfect supercell, and band edges in the primitive cell, in our DFT code (144 atoms): 10 s on 32 vCPUs (AMD EPYC)."]}